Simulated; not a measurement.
{"formula": "La2SnO5", "space_group": "Pnma", "property": "refractive index and optical absorption", "method": {"name": "r²SCAN by independent particles, moved to HSE06's gap, without excitons, local fields, phonons or spin–orbit coupling", "program": "dft", "known_error": "In our tests on 54 crystals with direct gaps over 1.2 eV, it missed the refractive index measured below the gap by 3% on average, while Abbe numbers were about a quarter too high, and absorption near the edge was often only half the measured."}, "notes": ["r²SCAN misplaces the f levels of La, so the transitions from or to them are unreliable.", "The remaining notes are on the crystal's structure and ground state.", "The gap in r²SCAN is typically 20 to 30% too narrow, by our tests."], "structure": {"cell": {"a": 7.729, "b": 3.896, "c": 16.436}, "sites": [["La", "4c", 0.1204, 0.25, 0.0824], ["La", "4c", 0.1321, 0.25, 0.7445], ["Sn", "4c", 0.1185, 0.25, 0.4286], ["O", "4c", 0.2828, 0.25, 0.3295], ["O", "4c", 0.3448, 0.25, 0.4959], ["O", "4c", 0.3914, 0.25, 0.6719], ["O", "4c", 0.4137, 0.25, 0.9662], ["O", "4c", 0.4122, 0.25, 0.15]], "relaxed_in": "r²SCAN", "starting_structure": "a calculated one from the Alexandria database"}, "values": {"refractive_index_at_long_wavelengths": 1.97, "electronic_permittivity": 3.88, "refractive_index_at_589_nm": 2.01, "refractive_index_at_589_nm_by_polarisation": {"along a": 2.0, "along b": 2.02, "along c": 2.0}, "birefringence_at_long_wavelengths": 0.023, "birefringence_at_589_nm": 0.024, "abbe_number": 36, "onset_of_direct_absorption_at_1_per_μm_eV": 4.89, "onset_above_band_gap_eV": 0.45, "onset_of_direct_absorption_at_10_per_μm_eV": 5.35, "direct_absorption_at_589_nm_per_μm": 0, "efficiency_of_an_ideal_solar_cell_0.5_μm_thick_by_direct_absorption_percent": 0.0}, "ground_state": {"method": "r²SCAN", "program": "dft", "energy_above_hull_meV_per_atom": 54, "magnetic_order": "none"}, "notes_on_the_results": {"notes": ["Every transition is moved up by 0.94 eV, which makes the least direct gap 4.44 eV, as in HSE06. That is also its band gap, to within 0.02 eV.", "The transition across r²SCAN's least direct gap, at Γ, is forbidden or nearly so: its Kane energy 2|p|²/m is under 0.01 eV. The first transition at that point whose mean Kane energy is 1 eV or more lies 0.46 eV higher.", "Direct absorption that is under 1 per μm, but can still matter in a thick piece, begins at the least direct gap of 4.44 eV.", "Some polarisation reaches 1 per μm at 4.86 eV, and at 4.99 eV all of them do, a spread of 0.13 eV. By axis, it is first reached at 4.87 eV along a, 4.99 eV along b and 4.86 eV along c.", "Up to 11 eV, the mean ε₂, smoothed, has peaks of 4.5 at 8.5 eV and 4.7 at 10.4 eV.", "The onsets share the error of HSE06's gap. In our tests on crystals other than halides to which it gave 4 to 6 eV, HSE06 missed 14 measured band gaps by 0.4 eV on average, nearly always too narrow, and 28 edges of absorption by as much, either way."]}, "run_times": {"this_property": ["HSE06 single point with band energies (32 atoms, 18 k-points, bands at 8 k-points): 75 s on 16 vCPUs (AMD EPYC).", "r²SCAN single point with independent-particle optics, 2 runs (32 atoms, 36 k-points): 71 s (1 k-point for the optics, 154 empty bands) and 18 min (199 empty bands) on 4 vCPUs (AMD EPYC).", "Together these used 97 vCPU-minutes."]}}